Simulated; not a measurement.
{"material": "MnAs on GaAs(110)", "family": "semiconductors under one contact", "design": {"semiconductor": "GaAs", "face": "(110)", "contact": "MnAs"}, "method": "Our DFT code. The contact is strained by up to 7% to fit the semiconductor's face, in up to eight orientations. For each, the learned potential PET-MAD searches where the two crystals end and how their outer atoms lie. Cells are ranked by its interface energy plus its energy for straining 1 nm of the contact. The lowest four, of those within 0.4 J/m² of the lowest, are relaxed in r²SCAN with PAW at 480 eV. Each alternates semiconductor and contact, with no vacuum and two interfaces, which are searched separately. Unless the face is polar, its barrier is the mean of the two. The electrostatic potential in the semiconductor's middle places the bulk's HSE06 band edges against r²SCAN's Fermi level, and the result is the mean over the cells. A cell's k-mesh is shifted to leave out the zone's centre and its other high-symmetry points, so that r²SCAN's narrow gap holds the Fermi level back less. VASP supplied the edges' small steps from the k-mesh to the true extrema, and the valence edge's rise by spin–orbit coupling.", "check_against_measurements": {"summary": "The calculated electron barriers were compared with 84 published values, for cleanly laid metals and a few silicides on 16 semiconductors, and their difference between two semiconductors under one contact was 0.42 eV off (root mean square), or 0.38 eV without two partly finished cases. Diamond, SiC, GaN and ZnO were then set aside, as their barriers had been 0.6 to 1.2 eV off in separate checks of changing the contact, and on the other eleven it was 0.30 eV off, against 0.58 eV for predicting none, with barriers that were 0.16 eV too low on average, and nearly 0.4 eV on ZnS, ZnTe and CdTe. The difference between two contacts on one III–V crystal was worse than predicting none, and so was that between two nitrides or other such compounds on Si or Ge. On Ge, counting a later comparison, six of the seven contacts that were calculated under 0.35 eV measure 0.49 to 0.60. The ordered alloys, InAs, GaSb, AlSb, AlP, BP, BAs, BeTe, CdSe, the polar faces of CdS, compound contacts on any of these but Si and Ge, hole barriers, interface energies and the effect of changing the face are unchecked.", "properties": {"electron barrier": {"bar": "missed, with an error in a change of 0.42 eV, against a bar of 0.40 and 1.50 for predicting no change, once two partly finished cases are counted", "least_change_taken_as_resolved": "0.45 eV"}}, "failed": {"a barrier's change between two contacts on one III–V crystal": "an error in a change of 0.22 eV, against a bar of 0.40 and 0.17 for predicting no change", "a barrier's change between two nitrides or other such compounds on Si or Ge": "an error in a change of 0.36 eV, against a bar of 0.40 and 0.26 for predicting no change"}}, "no_result": "2 of its 2 cells gave no result, as their electrons didn't reach self-consistency, their distances or energies were impossible, or their runs were lost.", "run_times": ["structure search with the learned potential PET-MAD, 2 runs (86 to 132 atoms): 333 to 450 s each on 16 vCPUs (Intel Xeon)."]}